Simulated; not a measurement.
{"material": "monolayer α-In₂Se₃ (tetrahedral In down) on Ta(111)", "family": "contacts to monolayer semiconductors", "design": {"channel": "tetra-down-In2Se3", "contact": "Ta", "face": "(111)"}, "system": "monolayer α-In₂Se₃ (tetrahedral In down) on Ta(111)", "channel": "α-In₂Se₃ (tetrahedral In down)", "contact": "Ta", "contact_structure": "bcc", "contact_face": "(111)", "method": "One unstrained sheet on a slab of the contact, relaxed in r²SCAN+rVV10 by our DFT code, with 0.1 eV of Gaussian smearing, from a structure that the learned potential PET-MAD had chosen and relaxed. The free sheet's HSE06 band edges, with spin–orbit shifts from r²SCAN in VASP, are placed by the electrostatic potential at the sheet's innermost atoms. The values are the cells' weighted mean.", "check_against_measurements": {"summary": "Against published spectra of 18 monolayers on clean conductors (such as those of Bruix et al.), hole barriers were 0.20 eV off (root mean square, and 0.64 at worst), and the change from one channel to another 0.13 eV off, while three monolayer transistors' electron barriers (Xing et al. and Liu et al.) were 0.16 to 0.63 eV under the calculated ones. The change from one contact to another is much less sure: in those spectra it was 0.23 eV off, no better than predicting no change (0.20), and in devices, mostly of thicker flakes that were calculated as one sheet, it was 0.34 eV off against 0.42, a gain that rests on one laboratory's series, with only 5 of 14 large calculated changes measured at half their size or more. One more measured contact gave no result, as its relaxation didn't settle. A later comparison, with one spectrum each of MoSSe, WSSe, PtTe₂, phosphorene, arsenene and PbI₂ (such as that of Sakano et al.), was worse: their hole barriers were 0.38 eV off (0.73 for phosphorene), and a change of channel 0.41 eV, against 0.73 for predicting none. Beyond those, only the dichalcogenides of Mo and W, PtSe₂, InSe and GaSe were compared. The other properties, the metallic compounds and most of the other contacts weren't.", "properties": {"electron barrier": {"bar": "missed, with an error of 0.23 eV in a change of contact in spectra, against 0.20 for predicting no change, though it met the bar in devices and, over all the spectra, for a change of channel", "least_change_taken_as_resolved": "0.45 eV"}, "hole barrier": {"bar": "missed, with an error of 0.23 eV in a change of contact in spectra, against 0.20 for predicting no change, though it met the bar in devices and, over all the spectra, for a change of channel", "least_change_taken_as_resolved": "0.45 eV"}}, "failed": {"a barrier's change between two contacts, against spectra": "an error in a change of 0.23 eV, against a bar of 0.40 and 0.20 for predicting no change, though it beat that against devices"}}, "limits": "This is an ideal, clean and static contact to an undoped sheet, unlike a metal that is evaporated straight onto one. The free sheet's edges are moved rigidly, which leaves out the contact's screening of the gap and the mixing of their states. Barriers read from transistors can be far lower. Only pure Fe, Co and Ni have spin, and no charge density wave is looked for, though a contact's free top layer can relax into one. The sheet can shift one thin slab's work function by up to about 0.3 eV.", "notes": ["its edges are moved with the potential at its middle, so once carriers enter a band that lies on one side, the barriers can be off by about 0.3 eV"], "caution": "Some of these results are doubtful; see the notes after them.", "definitions": "The electron barrier is the sheet's conduction edge less the Fermi level, and the hole barrier the Fermi level less its valence edge. The spacing is between the two facing planes of atoms. The work of separation parts the two without letting either relax.", "free_sheet": {"structure": "α", "lattice_A": [4.028, 4.028], "ionisation_energy_eV": 5.498, "electron_affinity_eV": 3.96}, "values": {"electron_barrier_eV": -0.111, "hole_barrier_eV": 1.649, "work_function_of_slab_underside_eV": 3.867, "vacuum_level_change_on_adding_sheet_eV": 0.818, "rigid_work_of_separation_J_per_m2": 6.004, "spacing_between_outer_planes_A": 0.923}, "cells": [{"contact_thickness": "8 planes", "contact_strains": [-0.0022, -0.0022], "area_A2": 56.2, "weight": 0.5, "values": {"electron_barrier_eV": -0.13, "hole_barrier_eV": 1.668, "work_function_of_slab_underside_eV": 3.88, "vacuum_level_change_on_adding_sheet_eV": 0.771, "rigid_work_of_separation_J_per_m2": 6.065, "spacing_between_outer_planes_A": 0.918}, "largest_force_eV_per_A": 0.04, "structure_from_learned_potential": {"cell_A": [[8.056, 0.0, 0.0], [-4.028, 6.976, 0.0], [0.0, 0.0, 28.468]], "symbols": ["Se", "In", "Se", "In", "Se", "Se", "In", "Se", "In", "Se", "Se", "In", "Se", "In", "Se", "Se", "In", "Se", "In", "Se", "Ta", "Ta", "Ta", "Ta", "Ta", "Ta", "Ta", "Ta", "Ta", "Ta", "Ta", "Ta", "Ta", "Ta", "Ta", "Ta", "Ta", "Ta", "Ta", "Ta", "Ta", "Ta", "Ta", "Ta"], "positions_A": [[3.496, 4.692, 14.863], [3.698, 7.854, 16.29], [5.175, 9.512, 17.857], [6.405, 8.267, 20.096], [4.39, 7.063, 21.22], [2.345, 10.048, 14.9], [2.033, 12.912, 15.305], [2.93, 13.221, 17.966], [4.533, 11.862, 20.099], [2.523, 10.79, 21.424], [9.249, 7.059, 13.957], [7.58, 8.744, 16.549], [9.412, 9.766, 18.204], [10.37, 8.4, 20.275], [8.411, 7.17, 21.468], [5.47, 9.181, 13.922], [5.038, 11.846, 16.359], [6.672, 13.116, 18.14], [8.603, 11.765, 19.736], [6.62, 10.661, 21.185], [-0.015, -0.028, 13.44], [4.094, 2.418, 13.598], [0.001, 4.66, 13.507], [2.672, 4.632, 12.431], [2.699, -0.002, 12.569], [-1.351, 2.328, 12.449], [1.343, 2.326, 11.43], [5.37, 4.651, 11.43], [5.37, 0.0, 11.43], [8.056, 0.0, 10.578], [4.028, 2.326, 10.578], [0.0, 4.651, 10.578], [2.685, 4.651, 9.631], [2.685, 0.0, 9.631], [-1.343, 2.326, 9.631], [1.343, 2.326, 8.491], [-2.685, 4.651, 8.491], [5.37, 0.0, 8.491], [8.056, 0.0, 7.779], [4.028, 2.326, 7.779], [0.0, 4.651, 7.779], [2.685, 4.651, 7.0], [2.685, 0.0, 7.0], [6.713, 2.326, 7.0]]}, "structure_after_dft": {"cell_A": [[8.056, 0.0, 0.0], [-4.028, 6.976, 0.0], [0.0, 0.0, 28.468]], "symbols": ["Se", "In", "Se", "In", "Se", "Se", "In", "Se", "In", "Se", "Se", "In", "Se", "In", "Se", "Se", "In", "Se", "In", "Se", "Ta", "Ta", "Ta", "Ta", "Ta", "Ta", "Ta", "Ta", "Ta", "Ta", "Ta", "Ta", "Ta", "Ta", "Ta", "Ta", "Ta", "Ta", "Ta", "Ta", "Ta", "Ta", "Ta", "Ta"], "positions_A": [[3.465, 4.668, 14.888], [3.633, 7.865, 16.175], [4.97, 9.705, 17.676], [5.683, 9.224, 20.166], [3.657, 7.921, 21.14], [2.282, 10.01, 14.889], [2.063, 12.872, 15.253], [2.351, 13.461, 18.017], [3.674, 12.757, 20.19], [1.67, 11.704, 21.546], [9.233, 7.012, 13.944], [7.458, 8.716, 16.564], [8.769, 10.379, 18.213], [9.682, 9.342, 20.38], [7.652, 8.095, 21.481], [5.428, 9.183, 13.944], [4.983, 11.948, 16.21], [6.052, 13.688, 17.954], [7.894, 12.544, 19.641], [5.806, 11.621, 21.173], [-0.008, -0.06, 13.446], [4.04, 2.372, 13.594], [-0.044, 4.618, 13.455], [2.678, 4.632, 12.428], [2.682, -0.006, 12.563], [-1.357, 2.313, 12.436], [1.343, 2.326, 11.43], [5.37, 4.651, 11.43], [5.37, 0.0, 11.43], [8.056, 0.0, 10.583], [4.028, 2.326, 10.583], [0.0, 4.651, 10.583], [2.685, 4.651, 9.665], [2.685, 0.0, 9.665], [-1.343, 2.326, 9.665], [1.343, 2.326, 8.544], [-2.685, 4.651, 8.544], [5.37, 0.0, 8.544], [8.056, 0.0, 7.775], [4.028, 2.326, 7.775], [0.0, 4.651, 7.775], [2.685, 4.651, 7.057], [2.685, 0.0, 7.057], [6.713, 2.326, 7.057]]}}, {"contact_thickness": "9 planes", "contact_strains": [-0.0022, -0.0022], "area_A2": 56.2, "weight": 0.5, "values": {"electron_barrier_eV": -0.092, "hole_barrier_eV": 1.63, "work_function_of_slab_underside_eV": 3.853, "vacuum_level_change_on_adding_sheet_eV": 0.864, "rigid_work_of_separation_J_per_m2": 5.944, "spacing_between_outer_planes_A": 0.929}, "largest_force_eV_per_A": 0.069, "structure_from_learned_potential": {"cell_A": [[8.056, 0.0, 0.0], [-4.028, 6.976, 0.0], [0.0, 0.0, 30.05]], "symbols": ["Se", "In", "Se", "In", "Se", "Se", "In", "Se", "In", "Se", "Se", "In", "Se", "In", "Se", "Se", "In", "Se", "In", "Se", "Ta", "Ta", "Ta", "Ta", "Ta", "Ta", "Ta", "Ta", "Ta", "Ta", "Ta", "Ta", "Ta", "Ta", "Ta", "Ta", "Ta", "Ta", "Ta", "Ta", "Ta", "Ta", "Ta", "Ta", "Ta", "Ta", "Ta"], "positions_A": [[3.468, 4.673, 15.807], [3.232, 7.85, 17.516], [4.807, 9.447, 19.062], [6.272, 7.769, 21.854], [4.053, 6.764, 22.703], [2.292, 10.079, 15.78], [2.121, 13.11, 16.238], [2.491, 12.949, 19.85], [4.397, 11.681, 21.429], [2.323, 10.501, 22.617], [9.074, 7.082, 14.966], [7.001, 8.096, 18.148], [9.074, 9.302, 19.324], [10.152, 8.12, 21.512], [8.42, 6.86, 23.05], [5.54, 9.081, 14.969], [5.05, 11.573, 17.37], [6.37, 12.796, 19.477], [8.388, 11.53, 21.04], [6.43, 10.3, 22.481], [-0.053, -0.003, 14.458], [4.087, 2.473, 14.432], [-0.024, 4.69, 14.473], [2.673, 4.66, 13.355], [2.673, -0.001, 13.462], [-1.33, 2.334, 13.374], [1.343, 2.326, 12.423], [5.37, 4.651, 12.423], [5.37, 0.0, 12.423], [8.056, 0.0, 11.559], [4.028, 2.326, 11.559], [0.0, 4.651, 11.559], [2.685, 4.651, 10.534], [2.685, 0.0, 10.534], [-1.343, 2.326, 10.534], [1.343, 2.326, 9.608], [-2.685, 4.651, 9.608], [5.37, 0.0, 9.608], [8.056, 0.0, 8.514], [4.028, 2.326, 8.514], [0.0, 4.651, 8.514], [2.685, 4.651, 7.756], [2.685, 0.0, 7.756], [6.713, 2.326, 7.756], [1.343, 2.326, 7.0], [-2.685, 4.651, 7.0], [5.37, 0.0, 7.0]]}, "structure_after_dft": {"cell_A": [[8.056, 0.0, 0.0], [-4.028, 6.976, 0.0], [0.0, 0.0, 30.05]], "symbols": ["Se", "In", "Se", "In", "Se", "Se", "In", "Se", "In", "Se", "Se", "In", "Se", "In", "Se", "Se", "In", "Se", "In", "Se", "Ta", "Ta", "Ta", "Ta", "Ta", "Ta", "Ta", "Ta", "Ta", "Ta", "Ta", "Ta", "Ta", "Ta", "Ta", "Ta", "Ta", "Ta", "Ta", "Ta", "Ta", "Ta", "Ta", "Ta", "Ta", "Ta", "Ta"], "positions_A": [[3.472, 4.673, 15.959], [3.606, 7.871, 17.238], [4.944, 9.702, 18.73], [5.676, 9.078, 21.184], [3.63, 7.86, 22.234], [2.268, 10.025, 15.955], [2.078, 12.913, 16.362], [2.319, 13.494, 19.223], [3.622, 12.688, 21.371], [1.61, 11.625, 22.682], [9.227, 7.023, 15.055], [7.444, 8.703, 17.67], [8.779, 10.36, 19.303], [9.649, 9.281, 21.477], [7.634, 8.047, 22.614], [5.424, 9.193, 15.055], [4.987, 11.953, 17.288], [6.051, 13.68, 19.03], [7.86, 12.494, 20.749], [5.772, 11.503, 22.216], [0.0, -0.067, 14.521], [4.032, 2.37, 14.675], [-0.06, 4.624, 14.537], [2.666, 4.63, 13.498], [2.683, 0.005, 13.628], [-1.356, 2.306, 13.508], [1.343, 2.326, 12.546], [5.37, 4.651, 12.546], [5.37, 0.0, 12.546], [8.056, 0.0, 11.632], [4.028, 2.326, 11.632], [0.0, 4.651, 11.632], [2.685, 4.651, 10.697], [2.685, 0.0, 10.697], [-1.343, 2.326, 10.697], [1.343, 2.326, 9.786], [-2.685, 4.651, 9.786], [5.37, 0.0, 9.786], [8.056, 0.0, 8.705], [4.028, 2.326, 8.705], [0.0, 4.651, 8.705], [2.685, 4.651, 7.923], [2.685, 0.0, 7.923], [6.713, 2.326, 7.923], [1.343, 2.326, 7.189], [-2.685, 4.651, 7.189], [5.37, 0.0, 7.189]]}}], "notes_on_the_results": {"notes": ["in the first cell, the atoms of the sheet's lowest plane lie from 0.45 to 1.39 Å over the contact's top plane, and the barriers are means over places that differ by up to 0.39 eV", "in the second cell, the atoms of the sheet's lowest plane lie from 0.48 to 1.38 Å over the contact's top plane, and the barriers are means over places that differ by up to 0.36 eV", "the sheet is polar, so its ionisation energy and affinity are those of the side that faces the contact; on the free sheet's far side the vacuum level differs from that side's by +1.36 eV, in r²SCAN", "in the slab's own method the sheet's conduction edge lies at −0.28 eV from the Fermi level, so with 0.1 eV of smearing electrons enter that band and hold the Fermi level there; the electron barrier uses HSE06's edge with its spin–orbit shift, which lies at +0.17 eV from that one", "a bond in the sheet has changed by over 10%, so the barriers only say where the free sheet's edges would lie"]}, "run_times": ["starting structure from the learned potential PET-MAD, 2 runs (44 to 47 atoms): 54 to 70 s each on 16 vCPUs (AMD EPYC).", "r²SCAN+rVV10 relaxation in our DFT code, 2 runs (44 to 47 atoms): 625 to 1,126 s each on 16 vCPUs (AMD EPYC).", "r²SCAN+rVV10 single point in our DFT code, 2 runs (44 to 47 atoms): 173 to 453 s each on 16 vCPUs (AMD EPYC, Intel Xeon).", "r²SCAN+rVV10 single points on the whole and its two parts in our DFT code, 2 runs (44 to 47 atoms): 164 to 178 s each on 16 vCPUs (AMD EPYC)."]}